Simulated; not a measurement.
{"formula": "EuYb2SbBr3", "space_group": "P4/mmm", "property": "optical response and colour of a metal", "method": {"name": "r²SCAN+rVV10", "program": "dft", "known_error": "In our tests on 21 metals, its reflectance near 633 nm missed the measured one by 4 percentage points in the median, but by 19 to 28 in copper, TiN and AuAl₂, and in an earlier test by 38 in VN."}, "notes": ["The spectrum is that of independent particles, without local fields or spin–orbit coupling. The free electrons' damping isn't calculated, but taken as 0.1 eV. The transitions between bands are smeared by 0.1 eV, and their lifetimes, which would smooth peaks and dips, are left out.", "A reflectance is a flat surface's at normal incidence, and the colour is that of its mirror reflection in daylight. They and ε are means over polarisations. The film is free-standing and has that mean ε, and the sunlight is AM1.5G. The sphere is far smaller than the wavelength, and a value for a range is a mean over photon energy.", "The remaining notes are on the crystal's structure and ground state.", "r²SCAN can make the volume of a compound of divalent Eu 5% too small. r²SCAN binds trivalent Yb too weakly, by about 0.6 eV for each Yb atom beyond its usual error, and divalent YbCl₂ by 0.4, in our tests against measurement."], "caution": "Some of these results are doubtful; see the notes after them.", "structure": {"cell": {"a": 6.049, "c": 6.157}, "sites": [["Eu", "1a", 0, 0, 0], ["Yb", "2e", 0, 0.5, 0.5], ["Sb", "1b", 0, 0, 0.5], ["Br", "1d", 0.5, 0.5, 0.5], ["Br", "2f", 0, 0.5, 0]], "relaxed_in": "r²SCAN+rVV10", "starting_structure": "a calculated one from the Open Quantum Materials Database"}, "values": {"unscreened_plasma_energy_of_free_electrons_eV": null, "polarisation_of_plasmon_and_onset": "none, as they are those of the mean ε", "lowest_plasmon_eV": null, "interband_onset_eV": null, "reflectance_percent": {"450 nm": 20, "550 nm": 21, "633 nm": 19, "650 nm": 19}, "permittivity_at_633_nm": {"ε1": 5.9, "ε2": 2.3}, "interband_ε2": {"0.5 eV": 10, "0.75 eV": 6.2, "1 eV": 3.8, "1.25 eV": 2.6, "1.5 eV": 2.0, "2 eV": 2.4, "3 eV": 3.3, "5 eV": 3.8}, "colour_CIELAB": {"L*": 52, "a*": -2, "b*": 1, "C*": 2}, "sunlight_absorbed_by_an_opaque_piece_percent": 80, "daylight_through_a_10_nm_film_percent": 70, "width_of_hyperbolic_range_eV": 0.0, "absorption_of_a_small_sphere_in_water_um2_per_um3": {"400 to 700 nm": 9.5, "700 to 1350 nm": 5.2}, "mean_interband_ε2_from_800_to_2500_nm": 4.5}, "ground_state": {"method": "r²SCAN+rVV10", "program": "dft", "energy_above_hull_meV_per_atom": 57, "magnetic_order": "ferromagnetic", "kind_of_order_is_decided_in_this_method": false}, "notes_on_the_results": {"notes": ["In this method it is a semimetal, whose few free carriers depend on how the Fermi level is smeared. Their plasma energy comes out about 0.4 eV (0.3 across c and 0.5 along c), which is too rough to count as a value, and the plasmon gets none either.", "Up to 8 eV, the mean ε₂ of the transitions between bands has local peaks of 4.1 at 5.3 eV and 4.9 at 6.9 eV. It is already over 1 at 0.3 eV, the lowest energy that is looked at, so no onset is given.", "Between 0.5 and 5 eV, a small sphere of it in water absorbs with its most prominent peak at 0.92 eV, where its cross-section for each volume is 6.5 μm² per μm³ and ε is 3.3 + 4.5i. By 5 eV that cross-section has risen further, to 30. The sphere's plasmon needs ε₁ near −3.5 and a small ε₂.", "These are the figures of the magnetic order that is given, and can change much with that order. The plasma energy and colour can be far off if the moments are false. Correlation, which makes the electrons of a narrow f band heavier, is left out, so the real plasma energies are probably lower. r²SCAN+rVV10 misplaces the f levels of Eu and Yb, so the transitions from or to them are unreliable.", "The remaining notes are on the crystal's structure and ground state.", "The magnetic order is undecided, since the lowest states are too close to rank with confidence.", "r²SCAN puts europium's and ytterbium's filled 4f states too high, which often closes a gap, and then makes its magnetic order unreliable. In that functional the crystal's electrons nearly fill whole bands, so the real one may well be a semiconductor.", "Spin–orbit coupling takes the ground state's density of states at the Fermi level from 0.09 to 5.02 per eV per atom. So large a change may come from a sharp peak, and is then unreliable.", "r²SCAN+rVV10 can choose the wrong magnetic order in a metal."]}, "run_times": {"this_property": ["r²SCAN+rVV10 single point with independent-particle optics (7 atoms, 392 k-points, 83 empty bands, k·p interpolation between the k-points, spin-polarised): 13 min on 16 vCPUs (Intel Xeon)."]}}